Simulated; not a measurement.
{"formula": "Ba2Al", "space_group": "I4/mmm", "property": "optical response and colour of a metal", "method": {"name": "r²SCAN+rVV10", "program": "dft", "known_error": "In our tests on 21 metals, its reflectance near 633 nm missed the measured one by 4 percentage points in the median, but by 19 to 28 in copper, TiN and AuAl₂, and in an earlier test by 38 in VN."}, "notes": ["The spectrum is that of independent particles, without local fields or spin–orbit coupling. The free electrons' damping isn't calculated, but taken as 0.1 eV. The transitions between bands are smeared by 0.1 eV, and their lifetimes, which would smooth peaks and dips, are left out.", "A reflectance is a flat surface's at normal incidence, and the colour is that of its mirror reflection in daylight. They and ε are means over polarisations. The film is free-standing and has that mean ε, and the sunlight is AM1.5G. The sphere is far smaller than the wavelength, and a value for a range is a mean over photon energy.", "These are the figures of the magnetic order that is given, and can change much with that order. The plasma energy and colour can be far off if the moments are false. Local fields would change ε most for light polarised perpendicular to its layers.", "The lowest plasmon is taken as the first energy at which ε₁ rises through zero with an ε₂ under 2, or under 5 if that zero is sharp. The strongest peak of energy loss can lie far higher. Over 8 eV ε₁ often grazes zero, so the plasmon can be many eV wide, and another zero could have counted. Its energy hasn't been tested against measurement."], "caution": "The crystal's structure or ground state is in some doubt; see the notes after the results.", "values": {"unscreened_plasma_energy_of_free_electrons_eV": 2.67, "least_unscreened_plasma_energy_over_polarisations_eV": 1.82, "polarisation_of_plasmon_and_onset": "across c", "lowest_plasmon_eV": 8.26, "interband_onset_eV": null, "reflectance_percent": {"450 nm": 45, "550 nm": 55, "633 nm": 53, "650 nm": 52}, "permittivity_at_633_nm": {"ε1": -3.7, "ε2": 12}, "interband_ε2": {"0.5 eV": 46, "0.75 eV": 31, "1 eV": 24, "1.25 eV": 20, "1.5 eV": 13, "2 eV": 11, "3 eV": 5.7, "5 eV": 3.0}, "plasmonic_quality_−ε1/ε2_at_633_nm": 0.32, "colour_CIELAB": {"L*": 78, "a*": -3, "b*": 10, "C*": 10}, "sunlight_absorbed_by_an_opaque_piece_percent": 45, "daylight_through_a_10_nm_film_percent": 43, "width_of_hyperbolic_range_eV": 0.0, "absorption_of_a_small_sphere_in_water_um2_per_um3": {"400 to 700 nm": 34, "700 to 1350 nm": 8.9}, "mean_interband_ε2_from_800_to_2500_nm": 25}, "structure": {"cell": {"a": 4.212, "c": 15.126}, "sites": [["Ba", "4e", 0, 0, 0.3743], ["Al", "2a", 0, 0, 0]], "relaxed_in": "r²SCAN+rVV10", "starting_structure": "a calculated one from the Alexandria database"}, "ground_state": {"method": "r²SCAN+rVV10", "program": "dft", "energy_above_hull_meV_per_atom": 62, "magnetic_order": "antiferromagnetic", "kind_of_order_is_decided_in_this_method": false}, "notes_on_the_results": {"notes": ["The free electrons' plasma energy is 2.67 eV (3.0 across c and 1.8 along c). The plasmon is given for light polarised across c, where the crystal conducts best. With the transitions between bands, the lowest plasmon lies at 8.26 eV, where that polarisation's ε₁ rises through zero and ε₂, with the free electrons' part, is 0.56.", "For light polarised across c, the ε₂ of the transitions between bands is already over 1 at 0.3 eV, the lowest energy that is looked at, so no onset is given. A clear window, in which it stays under 1 just above the plasmon, is looked for only where the plasmon lies under 5 eV.", "At 633 nm, by axis, ε is −6.0 + 12i across c and 0.70 + 11i along c. Depending on the polarisation, the reflectance runs from 42 to 59%, a contrast of 17 points.", "The absorption of a small sphere of it in water has no strong, clear peak between 0.5 and 5 eV, but rises to 136 μm² per μm³ by 5 eV. The sphere's plasmon needs ε₁ near −3.5 and a small ε₂.", "From 0.3 eV, the lowest energy that is looked at, to 0.92 eV, ε₁ is negative for one polarisation and positive for another, and that is the widest of several such stretches. But to count as hyperbolic it has to be larger in size than ε₂ in both, and no such range is 0.05 eV wide. Within that stretch it comes nearest at 0.56 eV, where ε is −35 + 46i across c and 14 + 37i along c.", "The remaining notes are on the crystal's structure and ground state.", "Another structure of this formula, one from Alexandria in space group C2/m, lies 24 meV per atom below the crystal.", "The magnetic order is undecided, since the lowest states are too close to rank with confidence. Only some starts reach its moments, and DFT often gives such a metal moments that the real one lacks, so this one's may not be real."]}, "run_times": {"this_property": ["r²SCAN+rVV10 single point with independent-particle optics (6 atoms, 864 k-points, 115 bands, k·p interpolation between the k-points, spin-polarised): 1.7 min on 16 vCPUs (Intel Xeon)."]}}